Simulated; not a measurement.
{"formula": "Ba3Pd6In5", "space_group": "Immm", "property": "Bader charges", "method": {"name": "r²SCAN, with Bader's analysis of the density", "program": "our DFT code", "known_error": "In our tests on over 100 crystals, our DFT code's and VASP's mean charges of an element differed by 0.01 e in the median, and by about 0.3 e at most, in perchlorates, where our DFT code's match a calculation with all the electrons."}, "notes": ["Sites are numbered by element in the order of the structure's list, and are given only where an element's atoms differ by 0.05 e or more.", "A Bader charge is not an oxidation state: in a salt it's usually smaller, and in an alloy it also counts how the atoms share the space.", "Our own script averages the atoms' charges, and gives any maximum of the density on a bond between two like atoms of a non-metal or metalloid to those atoms.", "Electrons between the atoms, as in an electride, count as an atom's unless the density has a maximum there."], "structure": {"cell": {"a": 4.721, "b": 10.435, "c": 13.64}, "sites": [["Ba", "2a", 0, 0, 0], ["Ba", "4i", 0, 0, 0.3082], ["Pd", "4h", 0, 0.1857, 0.5], ["Pd", "8l", 0, 0.2814, 0.1135], ["In", "2d", 0.5, 0, 0.5], ["In", "8l", 0, 0.3263, 0.3247]], "relaxed_in": "r²SCAN", "starting_structure": "a calculated one from the Alexandria database"}, "values": {"mean_charges_e": {"Ba": 1.21, "Pd": -0.69, "In": 0.11}, "charges_of_unlike_sites_e": {"Ba1": 1.28, "Ba2": 1.17, "Pd1": -0.56, "Pd2": -0.76, "In1": 0.37, "In2": 0.04}, "mean_basin_volumes_Å3": {"Ba": 26.3, "Pd": 22.2, "In": 24.7}}, "ground_state": {"method": "r²SCAN", "program": "our DFT code", "energy_above_hull_meV_per_atom": 49, "magnetic_order": "none"}, "run_times": {"this_property": ["Our DFT code, r²SCAN single point with Bader charges (14 atoms, 288 k-points): 16 s on 16 vCPUs (AMD EPYC)."]}}